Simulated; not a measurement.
{"formula": "C5H9N2O8Tm", "space_group": "C222_1", "property": "refractive index and optical absorption", "method": {"name": "r²SCAN+rVV10 by independent particles, moved to HSE06's gap, without excitons, local fields, phonons or spin–orbit coupling", "program": "our DFT code"}, "notes": ["The 4f electrons of Tm are held in the core, so every transition from or to them is missing, and the real crystal can absorb light below these onsets.", "The onsets share the error of HSE06's gap. In our tests on 19 crystals other than halides to which it gave over 6 eV, HSE06 missed the measured gap, mostly an edge of absorption, by 0.65 eV on average, and was usually too narrow.", "Coordinates of k are in the reciprocal axes of the conventional cell.", "The remaining notes are on the crystal's structure and ground state.", "Tm is calculated as trivalent, with its 4f electrons held in the core, so their moment and levels are left out. Its PAW file is pslibrary's, regenerated with an added f projector that was set by agreement with VASP.", "Tm's empty 4f level may really lie below the conduction band, and narrow the gap.", "The gap in r²SCAN+rVV10 is usually too narrow, unless a real 4f level lies inside it."], "structure": {"cell": {"a": 6.564, "b": 18.171, "c": 8.292}, "sites": [["N", "8c", 0.1417, 0.0603, 0.3337], ["H", "4a", 0.2525, 0, 0], ["H", "4b", 0, 0.1536, 0.25], ["H", "4b", 0, 0.8111, 0.25], ["H", "8c", 0.1605, 0.0046, 0.3275], ["H", "8c", 0.207, 0.2088, 0.0573], ["H", "8c", 0.2395, 0.0915, 0.4005], ["Tm", "4b", 0, 0.3568, 0.25], ["C", "4a", 0.4206, 0, 0], ["C", "4b", 0, 0.0937, 0.25], ["C", "4b", 0, 0.8717, 0.25], ["C", "8c", 0.2335, 0.2555, 0.9746], ["O", "8c", 0.0121, 0.4491, 0.0715], ["O", "8c", 0.1669, 0.0961, 0.7725], ["O", "8c", 0.173, 0.3178, 0.0186], ["O", "8c", 0.1771, 0.257, 0.3436]], "relaxed_in": "r²SCAN+rVV10", "starting_structure": "a measured one from the Crystallography Open Database"}, "values": {"refractive_index_at_long_wavelengths": 1.6, "electronic_permittivity": 2.54, "refractive_index_at_589_nm": 1.61, "refractive_index_at_589_nm_by_polarisation": {"along a": 1.62, "along b": 1.64, "along c": 1.58}, "birefringence_at_long_wavelengths": 0.059, "birefringence_at_589_nm": 0.06, "abbe_number": 51, "onset_of_direct_absorption_at_1_per_μm_eV": 6.42, "onset_above_band_gap_eV": 0.1, "onset_of_direct_absorption_at_10_per_μm_eV": 6.78, "direct_absorption_at_589_nm_per_μm": 0, "efficiency_of_an_ideal_solar_cell_0.5_μm_thick_by_direct_absorption_percent": 0.0}, "ground_state": {"method": "r²SCAN+rVV10", "program": "our DFT code", "energy_above_hull_meV_per_atom": 122, "magnetic_order_without_4f_moments": "none"}, "notes_on_the_results": {"notes": ["Every transition is moved up by 1.32 eV, which makes the least direct gap 6.39 eV, as in HSE06. The band gap in HSE06 is 6.33 eV, and without phonons nothing is absorbed between the two.", "The transition across r²SCAN+rVV10's least direct gap, at a point near k = (0.4, 0.67, 0), is weak: its Kane energy 2|p|²/m is 0.02 eV, as a mean over polarisations (0.03 along a, 0.01 along b and 0.01 along c). The first transition at that point whose mean Kane energy is 1 eV or more lies 0.73 eV higher.", "Some polarisation reaches 1 per μm at 6.40 eV, and at 6.55 eV all of them do, a spread of 0.15 eV. By axis, it is first reached at 6.55 eV along a, 6.55 eV along b and 6.40 eV along c.", "Up to 13 eV, the mean ε₂, smoothed, has peaks of 2.8 at 7.2 eV, 2.8 at 7.8 eV and 2.8 at 11.3 eV."], "on_the_method": {"known_error": "We have no test with 4f electrons held in the core, and in our tests on 54 other crystals with direct gaps over 1.2 eV, it missed the refractive index measured below the gap by 3% on average."}}, "run_times": {"this_property": ["Our DFT code, HSE06 single point with band energies (50 atoms, 15 k-points, bands at 7 k-points): 4.5 min on 16 vCPUs (AMD EPYC).", "Our DFT code, r²SCAN+rVV10 single point with independent-particle optics, 2 runs (50 atoms, 48 k-points): 39 s (1 k-point for the optics, 91 empty bands) and 5.1 min (131 empty bands) on 16 vCPUs (AMD EPYC).", "Together these used 2.7 vCPU-hours."]}}